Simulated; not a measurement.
{"formula": "ZrTeSe4", "space_group": "P2/m", "property": "relaxed structure and formation energy", "method": {"name": "r²SCAN+rVV10", "program": "dft", "known_error": "On layered crystals in our tests, it missed measured formation enthalpies by 0.08 eV per atom and volumes by 1.9% on average. Its competing phases and elements may have used any of our builds. Put on one zero, their energies agreed within 0.13 meV per atom in nine of ten, but about one magnetic run in fifty ended in another state."}, "notes": ["A learned potential took the relaxation's first steps, and DFT finished it. No distortion of lower symmetry was looked for, except any that an order of spins or orbitals brings, so the crystal may be unstable against one.", "The values with spin–orbit coupling rest on a further run, with no atom moved. All the others leave it out.", "The hull is built from a list of measured and predicted phases of these elements, in the same method. Most of those were relaxed by a learned potential and then loosely by DFT, which in a few left the potential's cell as it was.", "In our tests the cohesive energies of 22 transition metals missed by 0.4 eV per atom on average, and a compound carries its elements' errors in proportion.", "A label such as Se1 counts that element's sites, in the structure's order.", "The formation energy is relative to ω-Zr (lower in r²SCAN+rVV10 than its usual form), trigonal Te and trigonal Se.", "Our list of phases has no other structure of this formula, so none was compared.", "Without spin–orbit coupling, a narrow gap in r²SCAN+rVV10 of a compound of Sb, Te, Hg or Tl can be too wide as well as too narrow.", "With spin–orbit coupling a gap in r²SCAN+rVV10 is usually too narrow, so it needn't be nearer the real one than the gap without."], "values": {"formation_energy_eV_per_atom": -0.769, "energy_above_hull_meV_per_atom": 65, "cohesive_energy_eV_per_atom": 3.98, "band_gap_eV": 0.93, "gap_is_direct": true, "least_direct_gap_eV": 0.93, "density_g_per_cm3": 5.49, "volume_Å3_per_atom": 26.95, "magnetic_order": "none", "formation_energy_with_spin_orbit_eV_per_atom": -0.763, "band_gap_with_spin_orbit_eV": 0.83, "least_direct_gap_with_spin_orbit_eV": 0.83, "dimensions_of_bonding": 2, "is_polar": false, "nearest_neighbours_Å": {"Zr–Se": 2.7, "Te–Se": 2.78}, "neighbours": {"Zr": "6 Se (2 at 2.70 and 4 at 2.71 Å) [ZrSe₆ octahedron]", "Te": "6 Se (2 at 2.78 and 4 at 2.79 Å) [TeSe₆ octahedron]", "Se1": "1 Zr at 2.70 Å and 2 Te at 2.79 Å", "Se2": "2 Zr at 2.71 Å and 1 Te at 2.78 Å"}, "shortest_distances_of_other_pairs_Å": {"Zr–Zr": 3.86}, "lowest_mixture_of_other_formulas": [{"formula": "ZrSe3", "space_group": "P2_1/m", "share_of_atoms": 0.667, "formation_energy_eV_per_atom": -1.243, "structure_is_from": "the Materials Project"}, {"formula": "Te2Se", "space_group": "C2", "share_of_atoms": 0.167, "formation_energy_eV_per_atom": -0.019, "structure_is_from": "our own calculations"}, {"formula": "TeSe2", "space_group": "C2", "share_of_atoms": 0.167, "formation_energy_eV_per_atom": -0.014, "structure_is_from": "the Materials Project"}], "energy_above_that_mixture_meV_per_atom": 65}, "structure": {"cell": {"a": 6.147, "b": 3.86, "c": 6.817, "beta": 90.52}, "sites": [["Zr", "1a", 0, 0, 0], ["Te", "1f", 0, 0.5, 0.5], ["Se", "2m", 0.259, 0, 0.3225], ["Se", "2n", 0.253, 0.5, 0.8403]], "relaxed_in": "r²SCAN+rVV10", "before_relaxation": {"source": "a calculated one from the Alexandria database", "space_group": "P2/m", "cell": {"a": 6.678, "b": 3.893, "c": 6.875, "beta": 90.43}, "sites": [["Zr", "1a", 0, 0, 0], ["Te", "1f", 0, 0.5, 0.5], ["Se", "2m", 0.24, 0, 0.3223], ["Se", "2n", 0.234, 0.5, 0.8396]]}}, "notes_on_the_results": {"notes": ["Through its 6 Se, Zr shares edges with 2 Zr and 4 Te. Through its 6 Se, Te shares edges with 4 Zr and 2 Te.", "The strongest bonds, judged by their lengths, form layers, and the shortest contact between those is Se–Se at 3.72 Å.", "No moments survive from a start with parallel spins.", "The band gap is direct, at the zone-boundary point k = (0, 0, 0.5). The valence bands are as high at the zone-boundary point k = (0.5, 0.5, 0), to within 0.01 eV. Here k is in the reciprocal axes of the conventional cell."]}, "run_times": {"relaxation_and_ground_state": ["The learned potential PET-MAD, first guess at the structure, which DFT may not use (6 atoms): 11 s on 4 vCPUs (AMD EPYC).", "r²SCAN+rVV10 single point, 2 runs (6 atoms): 7 s (72 k-points) and 12 s (48 k-points, spin-polarised) on 4 vCPUs (AMD EPYC).", "r²SCAN+rVV10 relaxation (6 atoms, 48 k-points, 7 steps): 16 s on 4 vCPUs (AMD EPYC).", "r²SCAN+rVV10 relaxation, 2 runs (6 atoms): 10 s (120 k-points, 6 steps) and 10 s (224 k-points, 4 steps) on 16 vCPUs (AMD EPYC).", "r²SCAN+rVV10 single point with band energies (6 atoms, 144 k-points, bands at 224 k-points): 9 s on 16 vCPUs (AMD EPYC).", "r²SCAN+rVV10 single point with band energies (6 atoms, 144 k-points, bands at 39 k-points): 11 s on 4 vCPUs (AMD EPYC).", "r²SCAN+rVV10+SOC single point with band energies, 2 runs (6 atoms, 72 k-points): 8 s (with a search for the band edges over many further k-points) and 9 s (bands at 10 k-points) on 16 vCPUs (AMD EPYC).", "Together these used 16 vCPU-minutes."]}}